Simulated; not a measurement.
{"formula": "InP", "space_group": "P6_3mc", "property": "point defect", "of": {"defect": "O on P's site"}, "method": {"name": "r²SCAN+rVV10 supercell at one k-point, searched from several starting structures in PBEsol, corrected for its size, and set against HSE06's band edges", "program": "VASP 6.6.1, with our DFT code for the band edges and the permittivity, and pydefect 0.10.1 for the correction", "known_error": "Twenty donors' levels were 0.15 eV from measured ones on average, but the seven deeper than 0.1 eV were 0.4 off and the worst 1.4; formation energies were 0.5 eV off for Schottky and Frenkel pairs, nearly all in halides, and a like calculation of neutral oxygen vacancies was 0.8 eV off."}, "notes": ["Charges from +1 to −1 were calculated, in a supercell of 48 atoms whose images lie 10.8 Å apart. There, at one mean-value k-point, away from Γ, VASP relaxed eight defect structures with PBEsol, and then, with r²SCAN+rVV10, the best at each charge that the defect held. A relaxation stops, often at its first step in the second functional, once it is predicted to gain under 4 meV more in the first or 8 meV in the second, and that gain is counted. One that runs out of steps may have up to 50 meV left. The size correction (after Kumagai and Oba) uses a static permittivity of 11.8 to 12.5 by axis.", "O₂ is taken as no richer than at 1000 K and 1 bar, and all else is at 0 K.", "The remaining notes are on the crystal's structure and ground state.", "The gap in r²SCAN+rVV10 is typically 20 to 30% too narrow, by our tests."], "caution": "Some of these results are doubtful; see the notes after them.", "structure": {"cell": {"a": 4.155, "c": 6.82}, "sites": [["In", "2b", "1/3", "2/3", 0], ["P", "2b", "1/3", "2/3", 0.3745]], "relaxed_in": "r²SCAN+rVV10", "starting_structure": "a calculated one from the Open Quantum Materials Database"}, "values": {"host_band_gap_eV": 1.48, "stable_charges": [1, 0, -1], "transition_levels": [{"charges": "+1/0", "above_valence_band_eV": 1.04, "below_conduction_band_eV": 0.44}, {"charges": "0/-1", "above_valence_band_eV": 1.37, "below_conduction_band_eV": 0.11}], "formation_energy_with_fermi_level_at_valence_band_top_eV": {"+1": 0.82, "0": 1.86, "-1": 3.24}, "formation_energy_with_fermi_level_in_mid_gap_eV": 1.56, "growth_for_these_energies": {"favours_the_defect": "most", "chemical_potentials_from_elements_at_0_K_eV": {"O": -3.3, "P": -0.7}, "in_equilibrium_with": ["elemental In", "solid In₂O(PO₄) from the Materials Project"]}, "unpaired_electrons": {"+1": 0, "0": 1, "-1": 0}, "capture_of_a_carrier": {"charge_before": 0, "captures": "hole", "zero_phonon_line_eV": 1.04, "relaxation_energy_eV": 0.15, "mean_phonon_energy_meV": 27, "huang_rhys_factor": 5.5, "classical_barrier_to_nonradiative_capture_eV": 1.35, "emission_peak_if_radiative_eV": 0.89, "emission_width_at_300_K_eV": 0.21}}, "ground_state": {"method": "r²SCAN+rVV10", "program": "our DFT code", "energy_above_hull_meV_per_atom": 0, "magnetic_order": "none"}, "notes_on_the_results": {"notes": ["Aligned by the mean electrostatic potential, HSE06's valence-band top lies 0.22 eV below r²SCAN+rVV10's, and its conduction-band bottom 0.12 eV above r²SCAN+rVV10's, whose gap is 1.14 eV with the supercell's settings. Unless it is said below, a deep level stays put while those edges move, so its depth changes by that edge's shift.", "At a charge of +1, it has 4 In at 2.32 to 2.34 Å, where P had 4 In at 2.55 Å. At a charge of 0, with one unpaired electron and 43% of the atoms' spin on four In, it has 4 In at 2.29 Å, where P had 4 In at 2.55 Å. At a charge of −1, it has 4 In at 2.26 Å, where P had 4 In at 2.55 Å.", "At a charge of 0 the defect can capture a hole from the valence-band top, which frees 1.04 eV. The atoms then move, by 1.5 amu^½ Å in mass-weighted distance, and give 0.15 eV to phonons, so the emission peaks at 0.89 eV. Of that relaxation, 0.05 eV is the correction for the cell's size, mostly for the ions' polarisation beyond it. The motion and its forces are only those within the cell. By the forces that set off that motion, the phonons' mean energy is 27 meV, and so the Huang–Rhys factor is 5.5. That makes the band 0.15 eV wide at half its height in the cold, and 0.21 eV at 300 K. The two states' parabolas cross 1.4 eV up, which is the classical barrier to capture without light. Any error in HSE06's gap passes into these energies. Stiff modes rule the phonons' mean energy, so the Huang–Rhys factor is a lower bound. In our tests in GaN, this method's emission peaks were 0.15 to 0.9 eV too low.", "The level (0/−1) lies inside r²SCAN's own conduction band, and would leave the gap if it moved with that edge to HSE06's. The level (0/−1) lies so near the conduction-band bottom that the charge −1 may not be stable. Only the nearest neighbours are listed, so longer bonds may be left out.", "Another form of this crystal is 5 meV per atom lower, so this one may be unstable to a distortion that this supercell can't hold."]}, "run_times": {"this_property": ["Our DFT code, r²SCAN single point, 2 runs (4 atoms): 5 s (144 k-points) and 6 s (486 k-points) on 4 vCPUs (AMD EPYC).", "Our DFT code, r²SCAN single point with band energies, 3 runs (4 atoms): from 6 s (245 k-points, bands at 4 k-points) to 9 s (144 k-points, bands at 3 k-points) on 4 vCPUs, summing to 23 s.", "Our DFT code, HSE06 single point (4 atoms, 196 k-points): 13 s on 16 vCPUs (AMD EPYC).", "Our DFT code, r²SCAN DFPT Γ-point phonons, permittivity and Born charges with their ground state (4 atoms, 320 k-points, 847-point k-mesh for the density and further k-points of its own for the field's response): 73 s on 4 vCPUs (AMD EPYC).", "pydefect, finite-size charge corrections, 10 runs: 2 to 3 s each on 4 vCPUs (AMD EPYC), summing to 21 s.", "Its runs, timed or not, include those on the perfect crystal, and any on an element, but not those behind its hull of competing phases."]}}